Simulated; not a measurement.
{"series": "A surface atom takes its neighbour's end group and leaves with two (the atom's end groups: F; the atom's bonds to the solid: 3; the group that moves: F)", "what_changes": "the surface and its site", "about": "These values are gathered from the members' own records, and the series may have further members that aren't given here. A pair of members is compared in the methods that have both. The methods disagree on it if two put it in opposite orders, each by more than any stated margin, and it's otherwise too close to tell if one is within that margin. Signs are counted likewise. A percentage is null where the mean size is within the margin. Agreement between methods doesn't show that they're right.", "quantities": [{"quantity": "the largest rise on the whole way from the reactants to the products, any desorption included, in eV", "methods_and_checks": ["Plane-wave PAW DFT on slabs in the DFT code, with no zero-point terms. A learned potential proposed the structures, r²SCAN+rVV10 converged them, and any other method is a single point on those. Against seven measured activation energies of eliminations from silanes, halodisilanes and germanes in the gas, r²SCAN+rVV10 with zero-point terms was off by 0.18 eV on average (8%), and missed our mark on the changes between like reactions (0.28 eV off, or about 100% of their mean size). On those molecules ωB97M-V (7%) and CCSD(T) (5%) met our marks. Taking SiF₂, SiCl₂, GeCl₂ or GeBr₂ out of a whole dimer on a perfect (100) terrace needed about twice the energy that their measured desorption temperatures imply (2.1 eV or 93% more, for an assumed prefactor of 10¹⁴ per second), which missed our mark, so a real face probably loses them by another route. RPBE has no dispersion term, so can put a state that dispersion binds, as it does a large adsorbed molecule, far too high. The methods' agreement is therefore also counted without it."], "members": [{"member": "Si(100)-(2×1), with one F on each dimer atom; site 1; (*Si)₂(*SiF)SiF", "note": "Its own record lists a doubt.", "r²SCAN+rVV10": 4.92, "HSE06-D3(BJ)": 4.92, "rev-vdW-DF2": 4.13, "RPBE": 3.72}, {"member": "Si₀.₅Ge₀.₅(100)-(2×1), with one F on each dimer atom; site 1; (*Ge)₂(*SiF)GeF", "note": "Its own record lists a doubt.", "r²SCAN+rVV10": 4.56, "HSE06-D3(BJ)": 4.62, "rev-vdW-DF2": 3.57, "RPBE": 3.77}, {"member": "Si₀.₅Ge₀.₅(100)-(2×1), with one F on each dimer atom; site 2; (*Ge)(*GeF)(*Si)SiF", "note": "Other bonds changed too, so its value isn't this step's."}, {"member": "Si₀.₅Ge₀.₅(100)-(2×1), with one F on each dimer atom; site 3; (*Si)₂(*SiF)GeF", "note": "Other bonds changed too, so its value isn't this step's."}, {"member": "Si₀.₅Ge₀.₅(100)-(2×1), with one F on each dimer atom; site 4; (*Ge)₂(*GeF)SiF", "note": "No path was found."}], "agreement": {"margin": 0.03, "all methods but RPBE": {"on_each_member's_sign": {"agree": 2, "disagree": 0}, "on_each_pair's_order": {"agree": 1, "disagree": 0}}, "all methods": {"on_each_member's_sign": {"agree": 2, "disagree": 0}, "on_each_pair's_order": {"agree": 0, "disagree": 1}}, "HSE06-D3(BJ) against r²SCAN+rVV10": {"on_each_member's_sign": {"agree": 2, "disagree": 0}, "on_each_pair's_order": {"agree": 1, "disagree": 0}, "mean_difference": 0.03, "mean_absolute_difference_as_percent_of_the_mean_size": 0.6, "mean_absolute_difference_in_changes_between_members_as_percent_of_their_mean_size": 16.7}, "rev-vdW-DF2 against r²SCAN+rVV10": {"on_each_member's_sign": {"agree": 2, "disagree": 0}, "on_each_pair's_order": {"agree": 1, "disagree": 0}, "mean_difference": -0.89, "mean_absolute_difference_as_percent_of_the_mean_size": 18.8, "mean_absolute_difference_in_changes_between_members_as_percent_of_their_mean_size": 55.6}, "RPBE against r²SCAN+rVV10": {"on_each_member's_sign": {"agree": 2, "disagree": 0}, "on_each_pair's_order": {"agree": 0, "disagree": 1}, "mean_difference": -0.995, "mean_absolute_difference_as_percent_of_the_mean_size": 21.0, "mean_absolute_difference_in_changes_between_members_as_percent_of_their_mean_size": 113.9}}}, {"quantity": "the reaction energy, in eV", "methods_and_checks": ["Plane-wave PAW DFT on slabs in the DFT code, with no zero-point terms. A learned potential proposed the structures, r²SCAN+rVV10 converged them, and any other method is a single point on those. Against seven measured activation energies of eliminations from silanes, halodisilanes and germanes in the gas, r²SCAN+rVV10 with zero-point terms was off by 0.18 eV on average (8%), and missed our mark on the changes between like reactions (0.28 eV off, or about 100% of their mean size). On those molecules ωB97M-V (7%) and CCSD(T) (5%) met our marks. Taking SiF₂, SiCl₂, GeCl₂ or GeBr₂ out of a whole dimer on a perfect (100) terrace needed about twice the energy that their measured desorption temperatures imply (2.1 eV or 93% more, for an assumed prefactor of 10¹⁴ per second), which missed our mark, so a real face probably loses them by another route. RPBE has no dispersion term, so can put a state that dispersion binds, as it does a large adsorbed molecule, far too high. The methods' agreement is therefore also counted without it."], "members": [{"member": "Si(100)-(2×1), with one F on each dimer atom; site 1; (*Si)₂(*SiF)SiF", "note": "Its own record lists a doubt.", "r²SCAN+rVV10": 4.92, "HSE06-D3(BJ)": 4.92, "rev-vdW-DF2": 4.13, "RPBE": 3.72}, {"member": "Si₀.₅Ge₀.₅(100)-(2×1), with one F on each dimer atom; site 1; (*Ge)₂(*SiF)GeF", "note": "Its own record lists a doubt.", "r²SCAN+rVV10": 4.56, "HSE06-D3(BJ)": 4.62, "rev-vdW-DF2": 3.57, "RPBE": 3.05}, {"member": "Si₀.₅Ge₀.₅(100)-(2×1), with one F on each dimer atom; site 2; (*Ge)(*GeF)(*Si)SiF", "note": "Its own record lists a doubt. It's to the lowest product found.", "r²SCAN+rVV10": 3.27, "HSE06-D3(BJ)": 3.27, "rev-vdW-DF2": 2.36, "RPBE": 1.98}, {"member": "Si₀.₅Ge₀.₅(100)-(2×1), with one F on each dimer atom; site 3; (*Si)₂(*SiF)GeF", "note": "Its own record lists a doubt. It's to the lowest product found.", "r²SCAN+rVV10": 4.88, "HSE06-D3(BJ)": 4.89, "rev-vdW-DF2": 3.92, "RPBE": 3.44}, {"member": "Si₀.₅Ge₀.₅(100)-(2×1), with one F on each dimer atom; site 4; (*Ge)₂(*GeF)SiF", "note": "Its own record lists a doubt.", "r²SCAN+rVV10": 3.01, "HSE06-D3(BJ)": 3.02, "rev-vdW-DF2": 2.05, "RPBE": 1.63}], "agreement": {"margin": 0.03, "all methods but RPBE": {"on_each_member's_sign": {"agree": 5, "disagree": 0}, "on_each_pair's_order": {"agree": 9, "disagree": 0, "too_close_to_tell": 1}}, "all methods": {"on_each_member's_sign": {"agree": 5, "disagree": 0}, "on_each_pair's_order": {"agree": 9, "disagree": 0, "too_close_to_tell": 1}}, "HSE06-D3(BJ) against r²SCAN+rVV10": {"on_each_member's_sign": {"agree": 5, "disagree": 0}, "on_each_pair's_order": {"agree": 9, "disagree": 0, "too_close_to_tell": 1}, "mean_difference": 0.016, "mean_absolute_difference_as_percent_of_the_mean_size": 0.4, "mean_absolute_difference_in_changes_between_members_as_percent_of_their_mean_size": 2.4}, "rev-vdW-DF2 against r²SCAN+rVV10": {"on_each_member's_sign": {"agree": 5, "disagree": 0}, "on_each_pair's_order": {"agree": 10, "disagree": 0}, "mean_difference": -0.922, "mean_absolute_difference_as_percent_of_the_mean_size": 22.3, "mean_absolute_difference_in_changes_between_members_as_percent_of_their_mean_size": 8.3}, "RPBE against r²SCAN+rVV10": {"on_each_member's_sign": {"agree": 5, "disagree": 0}, "on_each_pair's_order": {"agree": 10, "disagree": 0}, "mean_difference": -1.36, "mean_absolute_difference_as_percent_of_the_mean_size": 33.0, "mean_absolute_difference_in_changes_between_members_as_percent_of_their_mean_size": 14.2}}}]}